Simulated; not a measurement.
{"formula": "La6TcCl10", "space_group": "P1", "property": "electric field gradients and quadrupole couplings", "method": {"name": "r²SCAN+rVV10", "program": "dft", "known_error": "In our tests on 74 crystals, none a known magnet or with a U, 83 quadrupole couplings lay typically 10% from the measured ones, but small ones can be far off, and in four salts with nearly degenerate d orbitals Fe's Mössbauer splittings were mostly 1.6 to 3 times too large."}, "notes": ["The gradients are for atoms at rest. Vzz is the tensor's principal value of largest size. A coupling is the size of eQVzz/h, for the isotope's tabulated quadrupole moment Q (Stone, IAEA, INDC(NDS)-0833, 2021). A site's number counts its element's sites in the structure's order.", "The gradients are those of the magnetic state, whose order, uneven filling of the orbitals or slight distortion can give a site a gradient or an asymmetry that the structure's symmetry forbids. Where it makes a site's atoms differ, the largest is given. An NQR line leaves out the hyperfine field of that order, which would split it.", "The remaining notes are on the crystal's structure and ground state.", "r²SCAN+rVV10 can choose the wrong magnetic order, or give one to a crystal that really has none."], "caution": "The crystal's structure or ground state is in some doubt; see the notes after the results.", "structure": {"cell": {"a": 7.553, "b": 8.935, "c": 8.926, "alpha": 110.16, "beta": 111.72, "gamma": 98.69}, "sites": [["La", "1a", 0, 0, 0], ["La", "1a", 0.1343, 0.3703, 0.8788], ["La", "1a", 0.3036, 0.8009, 0.7824], ["La", "1a", 0.4417, 0.156, 0.6563], ["La", "1a", 0.5873, 0.2747, 0.2004], ["La", "1a", 0.858, 0.8776, 0.4566], ["Tc", "1a", 0.2279, 0.0587, 0.8255], ["Cl", "1a", -0.0141, 0.6574, 0.86], ["Cl", "1a", 0.1422, 0.8858, 0.3106], ["Cl", "1a", 0.3042, 0.2697, 0.3445], ["Cl", "1a", 0.4322, 0.4971, 0.787], ["Cl", "1a", 0.4753, 0.577, 0.2217], ["Cl", "1a", 0.6106, 0.8716, 0.656], ["Cl", "1a", 0.6791, 0.9524, 0.1282], ["Cl", "1a", 0.7708, 0.2055, 0.535], ["Cl", "1a", 0.8346, 0.2884, 1.0002], ["Cl", "1a", 0.9622, 0.5758, 0.4312]], "relaxed_in": "r²SCAN+rVV10", "starting_structure": "a guess, made by putting other elements into another crystal's structure, and relaxing or resizing it with learned potentials"}, "values": {"sites": {"La1": {"Vzz_1e21_V_per_m2": 4.38, "asymmetry": 0.67, "isotope": "139La", "quadrupole_coupling_size_MHz": 21.8, "highest_NQR_line_MHz": 4.45}, "La2": {"Vzz_1e21_V_per_m2": 9.23, "asymmetry": 0.39, "isotope": "139La", "quadrupole_coupling_size_MHz": 46.0, "highest_NQR_line_MHz": 9.7}, "La3": {"Vzz_1e21_V_per_m2": 15.3, "asymmetry": 0.79, "isotope": "139La", "quadrupole_coupling_size_MHz": 76.1, "highest_NQR_line_MHz": 15.2}, "La4": {"Vzz_1e21_V_per_m2": 3.74, "asymmetry": 0.8, "isotope": "139La", "quadrupole_coupling_size_MHz": 18.7, "highest_NQR_line_MHz": 3.72}, "La5": {"Vzz_1e21_V_per_m2": -7.86, "asymmetry": 0.65, "isotope": "139La", "quadrupole_coupling_size_MHz": 39.2, "highest_NQR_line_MHz": 8.02}, "La6": {"Vzz_1e21_V_per_m2": -6.73, "asymmetry": 0.71, "isotope": "139La", "quadrupole_coupling_size_MHz": 33.5, "highest_NQR_line_MHz": 6.8}, "Tc": {"Vzz_1e21_V_per_m2": -30.4, "asymmetry": 0.56, "isotope": "99Tc", "quadrupole_coupling_size_MHz": 94.8, "highest_NQR_line_MHz": 15.4}, "Cl1": {"Vzz_1e21_V_per_m2": -4.42, "asymmetry": 0.43, "Vzz_axis": "at 78° to its shortest bond (to La)", "isotope": "35Cl", "quadrupole_coupling_size_MHz": 8.73, "highest_NQR_line_MHz": 4.5}, "Cl2": {"Vzz_1e21_V_per_m2": -3.14, "asymmetry": 0.17, "Vzz_axis": "at 86° to its shortest bond (to La)", "isotope": "35Cl", "quadrupole_coupling_size_MHz": 6.2, "highest_NQR_line_MHz": 3.12}, "Cl3": {"Vzz_1e21_V_per_m2": -3.26, "asymmetry": 0.07, "Vzz_axis": "at 85° to its shortest bond (to La)", "isotope": "35Cl", "quadrupole_coupling_size_MHz": 6.44, "highest_NQR_line_MHz": 3.22}, "Cl4": {"Vzz_1e21_V_per_m2": -4.57, "asymmetry": 0.67, "Vzz_axis": "at 76° to its shortest bond (to La)", "isotope": "35Cl", "quadrupole_coupling_size_MHz": 9.02, "highest_NQR_line_MHz": 4.83}, "Cl5": {"Vzz_1e21_V_per_m2": -4.41, "asymmetry": 0.59, "Vzz_axis": "at 76° to its shortest bond (to La)", "isotope": "35Cl", "quadrupole_coupling_size_MHz": 8.7, "highest_NQR_line_MHz": 4.6}, "Cl6": {"Vzz_1e21_V_per_m2": -3.33, "asymmetry": 0.45, "Vzz_axis": "at 81° to its shortest bond (to La)", "isotope": "35Cl", "quadrupole_coupling_size_MHz": 6.58, "highest_NQR_line_MHz": 3.4}, "Cl7": {"Vzz_1e21_V_per_m2": -1.46, "asymmetry": 0.71, "Vzz_axis": "at 36° to its shortest bond (to La)", "isotope": "35Cl", "quadrupole_coupling_size_MHz": 2.89, "highest_NQR_line_MHz": 1.56}, "Cl8": {"Vzz_1e21_V_per_m2": -1.26, "asymmetry": 0.37, "Vzz_axis": "at 68° to its shortest bond (to La)", "isotope": "35Cl", "quadrupole_coupling_size_MHz": 2.5, "highest_NQR_line_MHz": 1.28}, "Cl9": {"Vzz_1e21_V_per_m2": -3.38, "asymmetry": 0.42, "Vzz_axis": "at 83° to its shortest bond (to La)", "isotope": "35Cl", "quadrupole_coupling_size_MHz": 6.67, "highest_NQR_line_MHz": 3.43}, "Cl10": {"Vzz_1e21_V_per_m2": -4.27, "asymmetry": 0.73, "Vzz_axis": "at 87° to its shortest bond (to La)", "isotope": "35Cl", "quadrupole_coupling_size_MHz": 8.45, "highest_NQR_line_MHz": 4.58}}}, "ground_state": {"method": "r²SCAN+rVV10", "program": "dft", "energy_above_hull_meV_per_atom": 3, "magnetic_order": "ferromagnetic", "kind_of_order_is_decided_in_this_method": false}, "notes_on_the_results": {"notes": ["By Löwdin's projections, Cl1's p orbital along the axis of Vzz holds 1.87 electrons, and the two across it 1.79 each on average; Cl4's p orbital along the axis of Vzz holds 1.87 electrons, and the two across it 1.78 each on average; Cl5's p orbital along the axis of Vzz holds 1.88 electrons, and the two across it 1.79 each on average. These counts move charge from anions to cations, so they compare only between sites with like neighbours, and to about 0.03 electron. In our tests an imbalance of under 0.2 electron followed the gradient poorly.", "The remaining notes are on the crystal's structure and ground state.", "The magnetic order is undecided, since a rougher run with opposed spins, which are slight within the atomic spheres, ended near or below parallel spins and wasn't followed up.", "In r²SCAN+rVV10, a gap as narrow as this crystal's is often half the real one, or less."]}, "run_times": {"this_property": ["r²SCAN+rVV10 single point with electric field gradients (17 atoms, 96 k-points, spin-polarised): 4.2 min on 16 vCPUs (Intel Xeon).", "r²SCAN+rVV10 single point (17 atoms, 96 k-points, spin-polarised): 85 s on 16 vCPUs (AMD EPYC).", "Together these used 90 vCPU-minutes."]}}